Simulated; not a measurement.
{"formula": "KICl4", "space_group": "I4/mcm", "property": "electric field gradients and quadrupole couplings", "method": {"name": "r²SCAN+rVV10", "program": "dft", "known_error": "In our tests on 74 crystals, 83 quadrupole couplings of various elements lay typically 10% from the measured ones, and within 25% four times in five, though small ones can be far off."}, "notes": ["The gradients are for atoms at rest. Vzz is the tensor's principal value of largest size. A coupling is the size of eQVzz/h, for the isotope's tabulated quadrupole moment Q (Stone, IAEA, INDC(NDS)-0833, 2021).", "Spin–orbit coupling is left out, which can move the gradients at and beside I. In our tests it moved some heavy elements' by next to nothing, and Bi's in Bi₂Se₃ by over half.", "The remaining notes are on the crystal's structure and ground state.", "The gap of a halide in r²SCAN+rVV10 is typically 25 to 35% too narrow, by our tests.", "With spin–orbit coupling a gap in r²SCAN+rVV10 is usually too narrow, so it needn't be nearer the real one than the gap without."], "values": {"sites": {"K": {"Vzz_1e21_V_per_m2": 0.63, "asymmetry": 0.0, "isotope": "39K", "quadrupole_coupling_size_MHz": 0.921, "highest_NQR_line_MHz": 0.46}, "I": {"Vzz_1e21_V_per_m2": -183, "asymmetry": 0.0, "isotope": "127I", "quadrupole_coupling_size_MHz": 3048, "highest_NQR_line_MHz": 914}, "Cl": {"Vzz_1e21_V_per_m2": 23.3, "asymmetry": 0.01, "Vzz_axis": "towards a neighbouring I", "isotope": "35Cl", "quadrupole_coupling_size_MHz": 46.0, "highest_NQR_line_MHz": 23.0}}}, "structure": {"cell": {"a": 7.444, "c": 13.288}, "sites": [["K", "4a", 0, 0, 0.25], ["I", "4d", 0, 0.5, 0], ["Cl", "16l", 0.1707, 0.6707, 0.133]], "relaxed_in": "r²SCAN+rVV10", "starting_structure": "a calculated one from the Alexandria database"}, "ground_state": {"method": "r²SCAN+rVV10", "program": "dft", "energy_above_hull_meV_per_atom": 0, "magnetic_order": "none"}, "notes_on_the_results": {"notes": ["Among the atoms of Cl, Vzz lies along 4 different directions.", "By Löwdin's projections, Cl's p orbital along the axis of Vzz holds 1.54 electrons, and the two across it 1.96 each on average. These counts move charge from anions to cations, so they compare only between sites with like neighbours, and to about 0.03 electron. In our tests such counts followed large changes of a gradient, but not always those of about 10%.", "The remaining notes are on the crystal's structure and ground state.", "The crystal's relaxation began in space group Ibam with 12 atoms in the primitive cell, and ended within 0.03 Å of the higher symmetry of space group I4/mcm.", "An estimate puts this formula's other structure higher. It rests on a stored DFT result in the DFT code's r²SCAN, shifted by a fit to the scale of the DFT code's r²SCAN+rVV10. Only the shift depends on a structure that a learned potential relaxed."]}, "run_times": {"this_property": ["r²SCAN+rVV10 single point with electric field gradients (12 atoms, 5×5×5 k-mesh): 25 s on 4 vCPUs (Intel Xeon).", "r²SCAN+rVV10 single point (12 atoms, 5×5×5 k-mesh): 36 s on 4 vCPUs (Intel Xeon).", "Together these used 4.1 vCPU-minutes."]}}